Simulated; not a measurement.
{"formula": "Cr2ZrO8", "space_group": "P-3m1", "property": "large polarons", "method": {"name": "r²SCAN+rVV10, by Fröhlich's model and Feynman's solution of it, from the band masses, the Born charges and the vibrations at Γ, with the response to a field in r²SCAN", "program": "dft", "known_error": "In our tests on six simple semiconductors and halides, the electrons' coupling lay within 20% of the value that follows from measurements in five (listed by Devreese, arXiv:cond-mat/0004497) and was half of it in CuCl (whose measured phonon we took from memory), and holes, edges of d or f bands and compounds of Pb, Bi or Po weren't tested."}, "notes": ["Masses are in electron masses, at the polar phonons' energy from each band edge, and α is the Fröhlich coupling. The model leaves out short-range forces, which can trap a carrier whatever its α.", "Here k is in the reciprocal vectors of the cell that is given.", "The remaining notes are on the crystal's structure and ground state.", "The gap in r²SCAN+rVV10 is typically 20 to 30% too narrow, by our tests."], "caution": "Some of these results are doubtful; see the notes after them.", "values": {"electron_frohlich_coupling": 2.83, "electron_polaron_binding_meV": 201, "electron_polaron_mass_m_e": 2.8, "hole_frohlich_coupling": 4.38, "hole_polaron_binding_meV": 322, "hole_polaron_mass_m_e": null, "mean_longitudinal_polar_phonon_meV": 69}, "structure": {"cell": {"a": 5.708, "c": 5.334}, "sites": [["Cr", "2d", "1/3", "2/3", 0.3172], ["Zr", "1a", 0, 0, 0], ["O", "2d", "1/3", "2/3", 0.6112], ["O", "6i", 0.1739, 0.8261, 0.2183]], "relaxed_in": "r²SCAN+rVV10", "starting_structure": "a guess, made by putting other elements into another crystal's structure, and relaxing or resizing it with learned potentials"}, "ground_state": {"method": "r²SCAN+rVV10", "program": "dft", "energy_above_hull_meV_per_atom": 0, "magnetic_order": "none"}, "notes_on_the_results": {"notes": ["ε∞ is 4.51 and ε₀ is 17.1, and 1/ε∞ − 1/ε₀, as a mean over directions, is 0.158. The longitudinal polar modes that screen most lie between 37 and 133 meV. One mean stands for them only roughly.", "Electrons, at A: the conductivity mass is 1.4, and α uses ⟨√m⟩² = 1.5, over 2 bands. Summed over the polar modes, α is 2.83, and with a mean phonon of 69 meV the length √(ħ/2mω) is 6.1 Å. The polaron is bound by 201 meV, and its mass is 2.8. With the band's anisotropy, the coupling adds to the polaron's mass, to first order, as α = 3.28 would in a round band. The bands' mixing, which is left out, would make the polaron heavier. By direction and band, the masses run from about 0.66 to 5.5 or more, so one mass stands for them only roughly.", "Holes, at a point near k = (0, 0.27, 0.16): the conductivity mass is 3.8, and α uses ⟨√m⟩² = 3.6. Summed over the polar modes, α is 4.38, and with a mean phonon of 69 meV the length √(ħ/2mω) is 3.9 Å. The polaron is bound by 322 meV, and its mass is 14. With the band's anisotropy, the coupling adds to the polaron's mass, to first order, as α = 5.23 would in a round band. By direction and band, the masses run from about 1.9 to 12 or more, so one mass stands for them only roughly. So heavy a carrier, with so short a length, may really be a small polaron, which this model doesn't describe. The band is no ellipsoid, and by a rough estimate its warping could change the polaron's mass by over a fifth. So the polaron's mass counts as no value.", "Each band within 0.12 eV of an edge is calculated out to 0.4 Å⁻¹ from it, and interpolated smoothly between the calculated directions. The conductivity mass is from the carriers' mean squared speed in those bands, by Boltzmann's weights. Their kT is set to two fifths of the phonons' energy, so that a parabolic band's current would be carried at that energy.", "For the coupling and the range of masses, a band is taken as a parabola in each direction, which understates α and the polaron's mass where it flattens further out. Where it doesn't reach the phonons' energy, the parabola is fitted where it comes nearest to that, and is rough. In the coupling, a split-off band counts by its Boltzmann factor at 300 K, or is left out if it's over 0.04 eV away and flat in some direction. A polaron's mass is the conductivity mass times the factor that Feynman's whole solution gives for the ellipsoid that best fits its band.", "The lowest vibration at Γ, at 3i cm⁻¹, is too near zero to tell whether the crystal would distort."]}, "run_times": {"this_property": ["r²SCAN+rVV10 finite-difference Γ-point phonons with their ground state (11 atoms, 5×5×5 k-mesh): 33 s on 16 vCPUs (AMD EPYC).", "r²SCAN DFPT permittivity and Born charges with their ground state (11 atoms, 5×5×5 k-mesh, further k-points of its own for the field's response): 10 s on 16 vCPUs (AMD EPYC).", "r²SCAN+rVV10 single point with band energies, 2 runs (11 atoms, 80 k-points): 7 s (bands at 1 k-point) and 12 s (bands at 56 k-points) on 4 vCPUs (AMD EPYC).", "r²SCAN+rVV10 single point with band energies (11 atoms, 80 k-points, bands at 197 k-points): 8 s on 16 vCPUs (AMD EPYC).", "Together these used 15 vCPU-minutes."]}}